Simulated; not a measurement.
{"formula": "Cs2PbGeCl6", "space_group": "Fm-3m", "property": "Bader charges", "method": {"name": "r²SCAN+rVV10, with Bader's analysis of the density", "program": "our DFT code", "known_error": "In our tests on over 100 crystals, our DFT code's and VASP's mean charges of an element differed by 0.01 e in the median, and by about 0.3 e at most, in perchlorates, where our DFT code's match a calculation with all the electrons."}, "notes": ["A Bader charge is not an oxidation state: in a salt it's usually smaller, and in an alloy it also counts how the atoms share the space.", "Our own script averages the atoms' charges, and gives any maximum of the density on a bond between two like atoms of a non-metal or metalloid to those atoms.", "The values leave out spin–orbit coupling.", "The remaining notes are on the crystal's structure and ground state.", "Without spin–orbit coupling, the gap in r²SCAN+rVV10 of a compound of Pb, Bi or Po can be far wider than the real one, as it is in PbTe and Bi₂Te₃.", "With spin–orbit coupling a gap in r²SCAN+rVV10 is usually too narrow, so it needn't be nearer the real one than the gap without."], "values": {"mean_charges_e": {"Cs": 0.89, "Pb": 1.29, "Ge": 1.2, "Cl": -0.71}, "mean_basin_volumes_Å3": {"Cs": 40.5, "Pb": 22.7, "Ge": 15.3, "Cl": 33.3}}, "structure": {"cell": {"a": 10.855}, "sites": [["Cs", "8c", 0.25, 0.25, 0.25], ["Pb", "4a", 0, 0, 0], ["Ge", "4b", 0.5, 0.5, 0.5], ["Cl", "24e", 0.2594, 0, 0]], "relaxed_in": "r²SCAN+rVV10", "starting_structure": "a calculated one from the Alexandria database"}, "ground_state": {"method": "r²SCAN+rVV10", "program": "our DFT code", "energy_above_hull_meV_per_atom": 23, "magnetic_order": "none"}, "run_times": {"this_property": ["Our DFT code, r²SCAN+rVV10 single point with Bader charges (10 atoms, 5×5×5 k-mesh): 20 s on 4 vCPUs (Intel Xeon)."]}}